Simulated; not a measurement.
{"formula": "KHo(CO3)2", "space_group": "C2/c", "property": "refractive index and optical absorption", "method": {"name": "r²SCAN by independent particles, moved to HSE06's gap, without excitons, local fields, phonons or spin–orbit coupling", "program": "our DFT code"}, "notes": ["Local fields, which are strong in a molecule or a molecular ion, would lower the index most along its bonds, and can halve the birefringence, though they hardly changed a carbonate's. The 4f electrons of Ho are held in the core, so every transition from or to them is missing, and the real crystal can absorb light below these onsets.", "The onsets share the error of HSE06's gap. In our tests on 19 crystals other than halides to which it gave over 6 eV, HSE06 missed the measured gap, mostly an edge of absorption, by 0.65 eV on average, and was usually too narrow.", "Coordinates of k are in the reciprocal axes of the conventional cell.", "The remaining notes are on the crystal's structure and ground state.", "Ho is calculated as trivalent, with its 4f electrons held in the core, so their moment and levels are left out. Its PAW file is pslibrary's, regenerated with an added f projector that was set by agreement with VASP.", "The gap in r²SCAN is usually too narrow, but the 4f levels that are left out, above all Pr's and Tb's, can really lie inside a wide gap, and make the real one narrower still."], "values": {"refractive_index_at_long_wavelengths": 1.64, "electronic_permittivity": 2.68, "refractive_index_at_589_nm": 1.65, "refractive_index_at_589_nm_by_polarisation": {"at 25° from c": 1.56, "along b": 1.69, "at 45° from a": 1.69}, "birefringence_at_long_wavelengths": 0.123, "birefringence_at_589_nm": 0.128, "abbe_number": 63, "onset_of_direct_absorption_at_1_per_μm_eV": 7.08, "onset_above_band_gap_eV": 0.81, "onset_of_direct_absorption_at_10_per_μm_eV": 7.72, "direct_absorption_at_589_nm_per_μm": 0, "efficiency_of_an_ideal_solar_cell_0.5_μm_thick_by_direct_absorption_percent": 0.0}, "structure": {"cell": {"a": 8.352, "b": 9.504, "c": 6.882, "beta": 110.04}, "sites": [["K", "4e", 0, 0.1221, 0.25], ["Ho", "4e", 0, 0.5928, 0.25], ["C", "8f", 0.2304, 0.3747, 0.2533], ["O", "8f", 0.0835, 0.3824, 0.1033], ["O", "8f", 0.1742, 0.2315, 0.7264], ["O", "8f", 0.2329, 0.0221, 0.6193]], "relaxed_in": "r²SCAN", "starting_structure": "a calculated one from the Materials Project"}, "ground_state": {"method": "r²SCAN", "program": "our DFT code", "energy_above_hull_meV_per_atom": 0, "magnetic_order_without_4f_moments": "none"}, "notes_on_the_results": {"notes": ["Every transition is moved up by 1.29 eV, which makes the least direct gap 6.28 eV, as in HSE06. That is also its band gap.", "The transition across r²SCAN's least direct gap, at the zone-boundary point k = (0, 1, 0), is forbidden or nearly so: its Kane energy 2|p|²/m is under 0.01 eV. The first transition at that point whose mean Kane energy is 1 eV or more lies 1.11 eV higher.", "Direct absorption that is under 1 per μm, but can still matter in a thick piece, begins at the least direct gap of 6.28 eV.", "Some polarisation reaches 1 per μm at 6.78 eV, and at 7.33 eV all of them do, a spread of 0.55 eV. The first polarisation lies at 52° from c and the last at 11° from c, 63° apart.", "Up to 13 eV, the mean ε₂, smoothed, has a peak of 3.6 at 9.1 eV."], "on_the_method": {"known_error": "We have no test with 4f electrons held in the core, and in our tests on 54 other crystals with direct gaps over 1.2 eV, it missed the refractive index measured below the gap by 3% on average."}}, "run_times": {"this_property": ["Our DFT code, HSE06 single point with band energies (20 atoms, 3×3×3 k-mesh, bands at 5 k-points): 72 s on 16 vCPUs (AMD EPYC).", "Our DFT code, r²SCAN single point with independent-particle optics, 2 runs (20 atoms, 84 k-points): 28 s (1 k-point for the optics, 47 empty bands) and 9.1 min (67 empty bands) on 4 vCPUs (AMD EPYC).", "Together these used 57 vCPU-minutes."]}}